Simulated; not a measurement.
{"formula": "Ca[B(OH)4]2", "space_group": "P-1", "property": "refractive index and optical absorption", "method": {"name": "r²SCAN+rVV10 by independent particles, moved to HSE06's gap, without excitons, local fields, phonons or spin–orbit coupling", "program": "dft", "known_error": "In our tests on 54 crystals with direct gaps over 1.2 eV, it missed the refractive index measured below the gap by 3% on average, while Abbe numbers were about a quarter too high, and absorption near the edge was often only half the measured."}, "notes": ["Local fields would lower the index and the absorption most for light polarised perpendicular to its layers. In our tests on four layered semiconductors, that index less the one within the layers was 0.2 to 0.6 too high, so a large birefringence may be half the real one, and a small one many times too small or of the wrong sign.", "The onsets share the error of HSE06's gap. In our tests on 19 crystals other than halides to which it gave over 6 eV, HSE06 missed the measured gap, mostly an edge of absorption, by 0.65 eV on average, and was usually too narrow.", "The remaining notes are on the crystal's structure and ground state.", "The gap in r²SCAN+rVV10 is typically 20 to 30% too narrow, by our tests."], "structure": {"cell": {"a": 5.599, "b": 7.79, "c": 7.701, "alpha": 64.79, "beta": 71.62, "gamma": 71.89}, "sites": [["Ca", "2i", 0.1733, 0.2408, 0.3069], ["H", "2i", -0.0681, 0.869, 1.0111], ["H", "2i", 0.1359, 0.7931, 0.2905], ["H", "2i", 0.1235, 0.3789, 0.7049], ["H", "2i", 0.3446, 0.4522, 0.4564], ["H", "2i", 0.195, 0.5909, 0.9647], ["H", "2i", 0.3647, 0.801, 0.578], ["H", "2i", 0.4449, 0.0635, 0.7891], ["H", "2i", 0.4347, 0.821, 0.0519], ["B", "2i", 0.1723, 0.9752, 0.7368], ["B", "2i", 0.3933, 0.4425, 0.7871], ["O", "2i", 0.0071, 0.1477, 0.1138], ["O", "2i", 0.0537, 0.1833, 0.6773], ["O", "2i", 0.1897, 0.4934, 0.6744], ["O", "2i", 0.2297, 0.9193, 0.5655], ["O", "2i", 0.2835, 0.4588, 0.9772], ["O", "2i", 0.4036, 0.9412, 0.8084], ["O", "2i", 0.4304, 0.42, 0.3378], ["O", "2i", 0.467, 0.7582, 0.1858]], "relaxed_in": "r²SCAN+rVV10", "starting_structure": "a calculated one from the Materials Project"}, "values": {"refractive_index_at_long_wavelengths": 1.57, "electronic_permittivity": 2.48, "refractive_index_at_589_nm": 1.58, "refractive_index_at_589_nm_by_polarisation": {"at 5° from a": 1.57, "at 43° from c": 1.58, "at 28° from b": 1.6}, "birefringence_at_long_wavelengths": 0.03, "birefringence_at_589_nm": 0.031, "abbe_number": 93, "onset_of_direct_absorption_at_1_per_μm_eV": 8.23, "onset_above_band_gap_eV": 0.97, "onset_of_direct_absorption_at_10_per_μm_eV": 8.92, "direct_absorption_at_589_nm_per_μm": 0, "efficiency_of_an_ideal_solar_cell_0.5_μm_thick_by_direct_absorption_percent": 0.0}, "measured": ["Measured: refractive index 1.572 (frolovite, at 589 nm)."], "ground_state": {"method": "r²SCAN+rVV10", "program": "dft", "energy_above_hull_meV_per_atom": 4, "magnetic_order": "none"}, "notes_on_the_results": {"notes": ["Every transition is moved up by 1.40 eV, which makes the least direct gap 7.36 eV, as in HSE06. The band gap in HSE06 is 7.26 eV, and without phonons nothing is absorbed between the two.", "The transition across r²SCAN+rVV10's least direct gap, at Γ, is weak: its Kane energy 2|p|²/m is 0.27 eV, as a mean over polarisations. The first transition at that point whose mean Kane energy is 1 eV or more lies 1.01 eV higher.", "Direct absorption that is under 1 per μm, but can still matter in a thick piece, begins at the least direct gap of 7.36 eV.", "Some polarisation reaches 1 per μm at 7.56 eV, and at 8.43 eV all of them do, a spread of 0.86 eV. The first polarisation lies at 27° from a and the last at 34° from a, 55° apart.", "Up to 14 eV, the mean ε₂, smoothed, has a peak of 2.2 at 11.8 eV."]}, "run_times": {"this_property": ["HSE06 single point with band energies (38 atoms, 24 k-points, bands at 4 k-points): 26 s on 16 vCPUs (AMD EPYC).", "r²SCAN+rVV10 single point with independent-particle optics, 2 runs (38 atoms, 64 k-points): 19 s (1 k-point for the optics, 70 empty bands) and 3.6 min (93 empty bands) on 16 vCPUs (AMD EPYC).", "Together these used 70 vCPU-minutes."]}}